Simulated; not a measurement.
{"formula": "Hg2Sn3S8", "space_group": "C2/m", "property": "Mössbauer parameters", "of": {"nucleus": "119Sn"}, "method": {"name": "r²SCAN+rVV10", "program": "dft", "known_error": "In our tests its isomer shifts missed 27 measured ones by 0.12 mm/s on average, and its splittings were typically a quarter off, and too large for tin(II)."}, "notes": ["The parameters are for atoms at rest. Velocities are for the γ ray of 23.87 keV. The splitting has the sign of eQVzz, for the excited level's tabulated quadrupole moment Q of −132 mb (Stone, IAEA, INDC(NDS)-0833, 2021). A site's number counts its element's sites in the structure's order.", "The isomer shift is against CaSnO₃ or SnO₂, from the density at the nucleus by a straight line that is fitted to the measured shifts of 27 sites. How well it ranks similar crystals hasn't been tested.", "Spin–orbit coupling is left out, which can move the gradients at and beside Hg and Sn. In our tests it moved some heavy elements' by next to nothing, and Bi's in Bi₂Se₃ by over half.", "The remaining notes are on the crystal's structure and ground state.", "Without spin–orbit coupling, a narrow gap in r²SCAN+rVV10 of a compound of Sb, Te, Hg or Tl can be too wide as well as too narrow."], "values": {"sites": {"Sn1": {"isomer_shift_mm_per_s": 1.13, "quadrupole_splitting_mm_per_s": -0.28, "Vzz_1e21_V_per_m2": 3.18, "asymmetry": 0.62, "Vzz_axis": "at 81° to its shortest bond (to S)"}, "Sn2": {"isomer_shift_mm_per_s": 1.16, "quadrupole_splitting_mm_per_s": 0.35, "Vzz_1e21_V_per_m2": -4.03, "asymmetry": 0.52, "Vzz_axis": "towards a neighbouring S"}}, "mean_isomer_shift_mm_per_s": 1.15}, "structure": {"cell": {"a": 12.997, "b": 7.586, "c": 6.511, "beta": 110.62}, "sites": [["Hg", "4i", 0.3652, 0, 0.9049], ["Sn", "2a", 0, 0, 0], ["Sn", "4h", 0, 0.2539, 0.5], ["S", "4i", 0.1179, 0, 0.7526], ["S", "4i", 0.3713, 0, 0.2889], ["S", "8j", 0.124, 0.2192, 0.2745]], "relaxed_in": "r²SCAN+rVV10", "starting_structure": "a calculated one from the Alexandria database"}, "ground_state": {"method": "r²SCAN+rVV10", "program": "dft", "energy_above_hull_meV_per_atom": 29, "magnetic_order": "none"}, "notes_on_the_results": {"notes": ["By Löwdin's projections, Sn1's valence shell holds 1.17 s and 2.00 p electrons, of which the p orbital along the axis of Vzz holds 0.65 electrons, and the two across it 0.67 each on average; Sn2's valence shell holds 1.19 s and 1.98 p electrons, of which the p orbital along the axis of Vzz holds 0.67 electrons, and the two across it 0.65 each on average. These counts move charge from anions to cations, so they compare only between sites with like neighbours, and to about 0.03 electron. In our tests an imbalance of under 0.2 electron followed the gradient poorly. In a few test crystals an s electron was worth about +3.6 mm/s of shift, and a p electron −0.4."]}, "run_times": {"this_property": ["r²SCAN+rVV10 single point with electric field gradients (13 atoms, 135 k-points): 17 s on 16 vCPUs (Intel Xeon).", "r²SCAN+rVV10 single point (13 atoms, 135 k-points): 13 s on 16 vCPUs (Intel Xeon).", "Together these used 8.0 vCPU-minutes."]}}